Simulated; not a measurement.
{"material": "Au(001) on Ta₂B(101) (CuAl₂ structure)", "family": "metal films on borides", "design": {"metal": "Au(001)", "substrate": "Ta2B(101)"}, "interface": "Au(001) on Ta₂B(101) (CuAl₂ structure)", "metal_structure": "fcc", "model": "A clean film on a clean face, at 0 K. It is strained to a common cell with at least six of its atoms to a layer, and never to a smaller one or a multiple of that, even where the two lattices match, so it usually meets the face at many different sites. The work of adhesion is the work to part them, or twice the metal's surface energy if that is less. The contact angle follows from it by the Young–Dupré equation.", "method": "r²SCAN+rVV10 with PAW at 450 eV, in the DFT code. The learned potential PET-MAD searched for the face's reconstruction and the film's placing, and DFT relaxed the lowest that it found, with the ceramic's lower half held and the film's outer layers rigid. There is no dipole correction. Each material's crystal and surface energy, and an insulator's band edges, were calculated once beforehand, and aren't among this design's timed runs.", "check_against_measurements": {"summary": "The work of adhesion was compared with published wetting, mostly read at second hand (Samsonov 1973, Passerone 2006 and 2007, and others). Nearly all is of liquid drops, whose works were divided by 0.78, the median ratio of the liquids' measured tensions to the calculated surface energies. On 18 pairs, changes were 1.21 J/m² off, against 1.36 for predicting none. All 18 were calculated to wet fully, though 13 were measured at over 90°, perhaps on oxidised faces. Each value is then twice the metal's surface energy, whatever the substrate. With one disputed pair, Cu on TiB₂, the method is no better than predicting no change. The height is unchecked. Those pairs are all on TiB₂, ZrB₂ and HfB₂, so the other borides are unchecked, as are films of Sb, Bi and compounds.", "properties": {"work of adhesion": {"bar": "missed, with an error in a change of 1.21 J/m² where at most 0.45 was allowed, and 55% of signs right where 80% were needed", "least_change_taken_as_resolved": "1.3 J/m²"}}}, "work_of_adhesion_J_per_m2": 2.79, "work_to_part_J_per_m2": 3.73, "work_to_part_before_sides_relax_J_per_m2": 4.23, "work_to_part_by_PET_MAD_J_per_m2": 3.19, "contact_angle_degrees": 0, "metal_surface_energy_J_per_m2": 1.39, "ceramic_surface_energy_mean_of_both_faces_J_per_m2": 3.65, "first_layer_above_highest_ceramic_atom_angstrom": 1.82, "first_layer_to_nearest_ceramic_atom": {"Au–Ta": {"least_angstrom": 2.64, "mean_angstrom": 2.74}, "Au–B": {"least_angstrom": 2.38, "mean_angstrom": 3.02}}, "in_the_top_angstrom_of_a_cell_of_the_bare_face": "2 Ta and 1 B", "area_angstrom2": 65.3, "film_principal_strains": [-0.004, -0.0244], "angle_as_laid_between_film_shortest_in_plane_bond_and_face_shortest_repeat_degrees": 37.4, "k_mesh": [5, 2, 1], "crystals": ["Ta₂B is indexed in I4/mcm, with a = 5.775 Å, c = 4.853 Å, as DFT relaxed it. It started from the Crystallography Open Database's entry 1511330, which PET-MAD relaxed first."], "structure_relaxed_by_PET_MAD": {"cell_angstrom": [[3.511, 4.586, 0.0], [-10.739, 4.586, 0.0], [0.0, 0.0, 29.199]], "elements": ["Ta", "Ta", "Ta", "B", "B", "B", "Ta", "Ta", "Ta", "Ta", "Ta", "Ta", "B", "B", "B", "Ta", "Ta", "Ta", "Ta", "Ta", "Ta", "B", "B", "B", "Ta", "Ta", "Ta", "Ta", "Ta", "Ta", "B", "B", "B", "Ta", "Ta", "Ta", "Ta", "Ta", "Ta", "B", "B", "B", "Ta", "Ta", "Ta", "Ta", "Ta", "Ta", "B", "B", "B", "Ta", "Ta", "Ta", "Au", "Au", "Au", "Au", "Au", "Au", "Au", "Au", "Au", "Au", "Au", "Au", "Au", "Au", "Au", "Au", "Au", "Au", "Au", "Au", "Au", "Au", "Au", "Au", "Au", "Au", "Au", "Au", "Au", "Au", "Au", "Au"], "positions_angstrom": [[-6.762, 3.954, 5.5], [2.738, 3.954, 5.5], [-2.012, 3.954, 5.5], [-5.694, 8.023, 5.976], [0.295, 3.438, 5.976], [-4.455, 3.438, 5.976], [-4.429, 5.758, 6.018], [-9.179, 5.758, 6.018], [0.321, 5.758, 6.018], [-2.055, 6.34, 7.234], [-6.805, 6.34, 7.234], [-0.816, 1.755, 7.234], [-6.669, 8.757, 7.446], [-0.68, 4.171, 7.446], [-5.43, 4.171, 7.446], [-7.874, 3.683, 7.908], [1.626, 3.683, 7.908], [-3.124, 3.683, 7.908], [-4.492, 5.802, 9.08], [-9.242, 5.802, 9.08], [0.258, 5.802, 9.08], [-2.155, 5.293, 9.565], [-6.905, 5.293, 9.565], [-0.916, 0.708, 9.565], [-5.612, 3.084, 9.727], [-6.851, 7.669, 9.727], [-0.862, 3.084, 9.727], [-8.015, 3.629, 11.007], [1.481, 3.634, 11.003], [-3.269, 3.63, 11.019], [-3.177, 6.029, 11.112], [-7.921, 6.026, 11.089], [-1.938, 1.446, 11.103], [-5.609, 5.553, 11.646], [0.373, 0.98, 11.635], [-0.863, 5.565, 11.65], [-5.774, 3.086, 12.832], [-7.026, 7.678, 12.79], [-1.041, 3.098, 12.8], [-4.702, 7.194, 13.329], [1.291, 2.614, 13.313], [-3.456, 2.616, 13.385], [-3.321, 5.043, 13.463], [-8.099, 5.056, 13.426], [1.405, 5.041, 13.452], [-5.74, 5.615, 14.801], [0.292, 1.027, 14.822], [-0.948, 5.61, 14.931], [-5.726, 7.974, 14.666], [0.307, 3.366, 14.667], [-4.477, 3.37, 14.752], [-3.478, 7.609, 15.301], [-8.148, 7.443, 15.297], [-2.054, 2.757, 15.318], [-5.773, 7.56, 17.016], [-8.162, 9.4, 17.229], [-10.434, 10.985, 17.527], [-12.649, 12.612, 17.453], [-4.031, 9.848, 17.016], [-6.34, 11.54, 17.354], [-11.979, 8.711, 17.559], [-14.2, 9.696, 16.392], [-5.615, 5.567, 19.391], [-7.768, 7.276, 19.36], [-10.014, 8.958, 19.579], [-12.389, 10.723, 19.592], [-3.921, 7.815, 19.384], [-6.04, 9.554, 19.429], [-8.306, 11.262, 19.564], [-10.613, 13.065, 19.528], [-5.832, 7.561, 21.649], [-8.078, 9.28, 21.649], [-10.324, 11.0, 21.649], [-12.57, 12.719, 21.649], [-4.077, 9.853, 21.649], [-6.323, 11.573, 21.649], [-12.08, 8.707, 21.649], [-14.326, 10.427, 21.649], [-5.587, 5.554, 23.699], [-7.833, 7.274, 23.699], [-10.079, 8.994, 23.699], [-12.325, 10.713, 23.699], [-3.831, 7.847, 23.699], [-6.077, 9.567, 23.699], [-8.323, 11.286, 23.699], [-10.569, 13.006, 23.699]]}, "structure_relaxed_by_DFT": {"cell_angstrom": [[3.511, 4.586, 0.0], [-10.739, 4.586, 0.0], [0.0, 0.0, 29.199]], "elements": ["Ta", "Ta", "Ta", "B", "B", "B", "Ta", "Ta", "Ta", "Ta", "Ta", "Ta", "B", "B", "B", "Ta", "Ta", "Ta", "Ta", "Ta", "Ta", "B", "B", "B", "Ta", "Ta", "Ta", "Ta", "Ta", "Ta", "B", "B", "B", "Ta", "Ta", "Ta", "Ta", "Ta", "Ta", "B", "B", "B", "Ta", "Ta", "Ta", "Ta", "Ta", "Ta", "B", "B", "B", "Ta", "Ta", "Ta", "Au", "Au", "Au", "Au", "Au", "Au", "Au", "Au", "Au", "Au", "Au", "Au", "Au", "Au", "Au", "Au", "Au", "Au", "Au", "Au", "Au", "Au", "Au", "Au", "Au", "Au", "Au", "Au", "Au", "Au", "Au", "Au"], "positions_angstrom": [[-6.762, 3.954, 5.5], [2.738, 3.954, 5.5], [-2.012, 3.954, 5.5], [-5.694, 8.023, 5.976], [0.295, 3.438, 5.976], [-4.455, 3.438, 5.976], [-4.429, 5.758, 6.018], [-9.179, 5.758, 6.018], [0.321, 5.758, 6.018], [-2.055, 6.34, 7.234], [-6.805, 6.34, 7.234], [-0.816, 1.755, 7.234], [-6.669, 8.757, 7.446], [-0.68, 4.171, 7.446], [-5.43, 4.171, 7.446], [-7.874, 3.683, 7.908], [1.626, 3.683, 7.908], [-3.124, 3.683, 7.908], [-4.492, 5.802, 9.08], [-9.242, 5.802, 9.08], [0.258, 5.802, 9.08], [-2.155, 5.293, 9.565], [-6.905, 5.293, 9.565], [-0.916, 0.708, 9.565], [-5.612, 3.084, 9.727], [-6.851, 7.669, 9.727], [-0.862, 3.084, 9.727], [-8.008, 3.633, 10.989], [1.486, 3.645, 10.985], [-3.265, 3.642, 10.994], [-3.206, 6.052, 11.137], [-7.952, 6.049, 11.11], [-1.964, 1.469, 11.124], [-5.63, 5.531, 11.625], [0.353, 0.966, 11.613], [-0.882, 5.552, 11.624], [-5.741, 3.066, 12.837], [-6.984, 7.663, 12.77], [-0.996, 3.089, 12.792], [-4.68, 7.156, 13.275], [1.32, 2.577, 13.256], [-3.422, 2.58, 13.308], [-3.291, 5.0, 13.423], [-8.073, 5.015, 13.4], [1.436, 5.006, 13.416], [-5.714, 5.598, 14.76], [0.339, 0.989, 14.755], [-0.914, 5.568, 14.848], [-5.71, 7.956, 14.653], [0.341, 3.344, 14.653], [-4.41, 3.322, 14.712], [-3.491, 7.57, 15.292], [-8.119, 7.421, 15.246], [-2.024, 2.622, 15.275], [-5.801, 7.548, 16.997], [-8.226, 9.426, 17.132], [-10.466, 11.071, 17.504], [-12.659, 12.716, 17.375], [-4.116, 9.844, 16.948], [-6.399, 11.574, 17.224], [-11.969, 8.78, 17.453], [-14.166, 9.632, 16.256], [-5.657, 5.576, 19.312], [-7.809, 7.294, 19.206], [-10.028, 8.987, 19.448], [-12.422, 10.776, 19.465], [-3.96, 7.803, 19.238], [-6.07, 9.577, 19.282], [-8.323, 11.297, 19.423], [-10.607, 13.117, 19.41], [-5.85, 7.584, 21.468], [-8.096, 9.303, 21.468], [-10.342, 11.023, 21.468], [-12.588, 12.742, 21.468], [-4.095, 9.876, 21.468], [-6.341, 11.596, 21.468], [-12.098, 8.73, 21.468], [-14.344, 10.45, 21.468], [-5.605, 5.577, 23.518], [-7.851, 7.297, 23.518], [-10.097, 9.017, 23.518], [-12.343, 10.736, 23.518], [-3.85, 7.87, 23.518], [-6.096, 9.59, 23.518], [-8.342, 11.309, 23.518], [-10.588, 13.029, 23.518]]}, "work_of_adhesion_is_capped": "The calculated work to part is larger than the metal's own work of cohesion, so the work of adhesion is the latter. The work to part is the interface's, and a margin of under about 0.1 J/m² doesn't settle which would break first.", "run_times": ["search of a film's placings with PET-MAD (86 atoms): 83 s on 16 vCPUs (AMD EPYC).", "r²SCAN+rVV10 relaxation of a slab, 5 runs (32 to 86 atoms): 56 to 276 s each on 16 vCPUs (AMD EPYC)."]}